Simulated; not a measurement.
{"series": "OH on the dangling bonds in a stack of HfO₂/SiO₂ on Si₀.₅Ge₀.₅(001)", "what_changes": "the site", "about": "These values are gathered from the members' own records, and the series may have further members that aren't given here. A pair of members is compared in the methods that have both. The methods disagree on it if two put it in opposite orders, each by more than any stated margin, and it's otherwise too close to tell if one is within that margin. Signs are counted likewise. A percentage is null where the mean size is within the margin. Agreement between methods doesn't show that they're right.", "quantities": [{"quantity": "the binding energy against the free atoms or radicals, in eV, with the Fermi level at mid-gap in Si₀.₅Ge₀.₅", "methods_and_checks": ["Plane-wave PAW DFT, with waves that fade out about a cutoff of 510 eV and end at 561, the one k-point (¼, ¼, ¼) and 0.01 eV of Gaussian smearing. The meta-GGA r²SCAN and the screened hybrid HSE06 each relaxed all the atoms, at a fixed lattice. The learned potential PET-MAD proposed the forms. Each defect is in its lowest held charge, and a group such as OH is whole unless a note says otherwise. A layer's band edges are calculated apart, in the same functional on a k-mesh, and lined up by the potential at its inner atoms. They are the bulk material's, and lack a thin layer's confinement, though a monolayer's are those of the lone sheet. A crystal's have r²SCAN's shift from spin–orbit coupling, which nothing else has, and a glass's lie in the tails of its bands. Against 10 measured activation energies of H₂'s reaction with dangling bonds and of the H's loss, with zero-point terms, HSE06 was 0.35 eV off on average (16% of their size). That missed our marks, but beat predicting no change between like cases. The others' mean misses were: HISS 0.36 eV (17%), r²SCAN 0.39 eV (18%). At the Si and Ge of a channel, its barriers counted from H₂ in the gas were on average 0.33 eV too low (21%), and its energies to free an H atom 0.48 eV too high (18%). Some of the measured barriers count from H₂ dissolved in the oxide, which could move that first error by 0.1 eV (6%) either way. Those are all in Si, SiGe, SiC or SiO₂, and no other material's, passivant's or step's energy was checked. r²SCAN's anharmonic X–H stretches were on average 2.6% from 12 measured ones, some of them on free surfaces. That failed our check, as it did no better between like cases than predicting no change. Against 10 measured levels of dangling bonds at Si and SiC under SiO₂, HSE06 was 0.58 eV off on average (28% of the gap). That failed our check, as it did no better between like cases than predicting no change. On Si its +1/0 levels were on average 0.31 eV too low (28%), and its 0/−1 levels 0.13 eV too high (12%). On SiC those of a C adatom over a second-layer C, which may not be the measured centre, were 2.01 eV too high (62%). Against 46 measured levels of main-group defects in bulk crystals, placed in the middle of such stacks' channels, HSE06 gave a value for 43, and was 0.13 eV off on average (7% of the gap). That missed our marks, but beat predicting no change between like cases. Against 24 measured levels of transition metals placed likewise, HSE06 was 0.18 eV off on average (13% of the gap). That passed our check. Against 9 measured levels in insulators, which are less surely assigned, HSE06 gave a value for 7, and was 0.54 eV off on average (8% of the insulator's calculated gap), mostly too low. That missed our marks, but beat predicting no change between like cases. Against 36 measured valence offsets at insulators, HSE06 was 0.73 eV off on average (36% of their size), mostly too low. That missed our marks, but beat predicting no change between like cases. HSE06's isotropic hyperfine couplings were a median of 22% from 9 measured ones. That missed our marks, but beat predicting no change between like cases. For HfO₂/SiO₂ on Si₀.₅Ge₀.₅(001), the HSE06 barrier for holes from amorphous HfO₂ into amorphous SiO₂, as a mean over its interfaces, is 0.54 eV (53%) under the median of 2 laboratories' measurements. For HfO₂/SiO₂ on Si₀.₅Ge₀.₅(001), the HSE06 barrier for electrons from Si₀.₅Ge₀.₅ into amorphous SiO₂, as a mean over its interfaces, is 0.75 eV (24%) under one laboratory's measurement. "], "members": [{"member": "a dangling bond on Si, backed by one Ge, one O and one Si, at H102, 0.6 Å into the Si₀.₅Ge₀.₅ from interface 1, the upper (001) face of Si₀.₅Ge₀.₅ under SiO₂", "note": "The stack was built round an H atom at this site, so a larger passivant may have less room than one that was there as the insulator grew.", "HSE06": 4.85, "HISS": 4.96, "r²SCAN": 4.97}, {"member": "a dangling bond on Si, backed by one Ge, one O and one Si, at H114, 0.4 Å into the Si₀.₅Ge₀.₅ from interface 4, the lower (001) face of Si₀.₅Ge₀.₅ under SiO₂", "note": "The stack was built round an H atom at this site, so a larger passivant may have less room than one that was there as the insulator grew.", "HSE06": 5.17, "HISS": 5.27, "r²SCAN": 5.26}, {"member": "a dangling bond on Si, backed by two Si and one Ge, at H104, 0.6 Å into the Si₀.₅Ge₀.₅ from interface 1, the upper (001) face of Si₀.₅Ge₀.₅ under SiO₂", "note": "At mid-gap HSE06 has the charge −1 when bare, and 0 with the passivant. The stack was built round an H atom at this site, so a larger passivant may have less room than one that was there as the insulator grew.", "HSE06": 4.59, "HISS": 4.73, "r²SCAN": 4.6}], "agreement": {"margin": 0.05, "all methods": {"on_each_member's_sign": {"agree": 3, "disagree": 0}, "on_each_pair's_order": {"agree": 3, "disagree": 0}}, "HISS against HSE06": {"on_each_member's_sign": {"agree": 3, "disagree": 0}, "on_each_pair's_order": {"agree": 3, "disagree": 0}, "mean_difference": 0.117, "mean_absolute_difference_as_percent_of_the_mean_size": 2.4, "mean_absolute_difference_in_changes_between_members_as_percent_of_their_mean_size": 6.9}, "r²SCAN against HSE06": {"on_each_member's_sign": {"agree": 3, "disagree": 0}, "on_each_pair's_order": {"agree": 3, "disagree": 0}, "mean_difference": 0.0733, "mean_absolute_difference_as_percent_of_the_mean_size": 1.5, "mean_absolute_difference_in_changes_between_members_as_percent_of_their_mean_size": 19.0}}}, {"quantity": "the energy that passivation takes up, in eV, with atoms exchanged with their elements and the Fermi level at mid-gap in Si₀.₅Ge₀.₅", "methods_and_checks": ["Plane-wave PAW DFT, with waves that fade out about a cutoff of 510 eV and end at 561, the one k-point (¼, ¼, ¼) and 0.01 eV of Gaussian smearing. The meta-GGA r²SCAN and the screened hybrid HSE06 each relaxed all the atoms, at a fixed lattice. The learned potential PET-MAD proposed the forms. Each defect is in its lowest held charge, and a group such as OH is whole unless a note says otherwise. A layer's band edges are calculated apart, in the same functional on a k-mesh, and lined up by the potential at its inner atoms. They are the bulk material's, and lack a thin layer's confinement, though a monolayer's are those of the lone sheet. A crystal's have r²SCAN's shift from spin–orbit coupling, which nothing else has, and a glass's lie in the tails of its bands. Against 10 measured activation energies of H₂'s reaction with dangling bonds and of the H's loss, with zero-point terms, HSE06 was 0.35 eV off on average (16% of their size). That missed our marks, but beat predicting no change between like cases. The others' mean misses were: HISS 0.36 eV (17%), r²SCAN 0.39 eV (18%). At the Si and Ge of a channel, its barriers counted from H₂ in the gas were on average 0.33 eV too low (21%), and its energies to free an H atom 0.48 eV too high (18%). Some of the measured barriers count from H₂ dissolved in the oxide, which could move that first error by 0.1 eV (6%) either way. Those are all in Si, SiGe, SiC or SiO₂, and no other material's, passivant's or step's energy was checked. r²SCAN's anharmonic X–H stretches were on average 2.6% from 12 measured ones, some of them on free surfaces. That failed our check, as it did no better between like cases than predicting no change. Against 10 measured levels of dangling bonds at Si and SiC under SiO₂, HSE06 was 0.58 eV off on average (28% of the gap). That failed our check, as it did no better between like cases than predicting no change. On Si its +1/0 levels were on average 0.31 eV too low (28%), and its 0/−1 levels 0.13 eV too high (12%). On SiC those of a C adatom over a second-layer C, which may not be the measured centre, were 2.01 eV too high (62%). Against 46 measured levels of main-group defects in bulk crystals, placed in the middle of such stacks' channels, HSE06 gave a value for 43, and was 0.13 eV off on average (7% of the gap). That missed our marks, but beat predicting no change between like cases. Against 24 measured levels of transition metals placed likewise, HSE06 was 0.18 eV off on average (13% of the gap). That passed our check. Against 9 measured levels in insulators, which are less surely assigned, HSE06 gave a value for 7, and was 0.54 eV off on average (8% of the insulator's calculated gap), mostly too low. That missed our marks, but beat predicting no change between like cases. Against 36 measured valence offsets at insulators, HSE06 was 0.73 eV off on average (36% of their size), mostly too low. That missed our marks, but beat predicting no change between like cases. HSE06's isotropic hyperfine couplings were a median of 22% from 9 measured ones. That missed our marks, but beat predicting no change between like cases. For HfO₂/SiO₂ on Si₀.₅Ge₀.₅(001), the HSE06 barrier for holes from amorphous HfO₂ into amorphous SiO₂, as a mean over its interfaces, is 0.54 eV (53%) under the median of 2 laboratories' measurements. For HfO₂/SiO₂ on Si₀.₅Ge₀.₅(001), the HSE06 barrier for electrons from Si₀.₅Ge₀.₅ into amorphous SiO₂, as a mean over its interfaces, is 0.75 eV (24%) under one laboratory's measurement. "], "members": [{"member": "a dangling bond on Si, backed by one Ge, one O and one Si, at H102, 0.6 Å into the Si₀.₅Ge₀.₅ from interface 1, the upper (001) face of Si₀.₅Ge₀.₅ under SiO₂", "note": "The stack was built round an H atom at this site, so a larger passivant may have less room than one that was there as the insulator grew.", "HSE06": -4.46, "HISS": -4.73, "r²SCAN": -4.52}, {"member": "a dangling bond on Si, backed by one Ge, one O and one Si, at H114, 0.4 Å into the Si₀.₅Ge₀.₅ from interface 4, the lower (001) face of Si₀.₅Ge₀.₅ under SiO₂", "note": "The stack was built round an H atom at this site, so a larger passivant may have less room than one that was there as the insulator grew.", "HSE06": -4.78, "HISS": -5.04, "r²SCAN": -4.81}, {"member": "a dangling bond on Si, backed by two Si and one Ge, at H104, 0.6 Å into the Si₀.₅Ge₀.₅ from interface 1, the upper (001) face of Si₀.₅Ge₀.₅ under SiO₂", "note": "At mid-gap HSE06 has the charge −1 when bare, and 0 with the passivant. The stack was built round an H atom at this site, so a larger passivant may have less room than one that was there as the insulator grew.", "HSE06": -4.2, "HISS": -4.5, "r²SCAN": -4.15}], "agreement": {"margin": 0.05, "all methods": {"on_each_member's_sign": {"agree": 3, "disagree": 0}, "on_each_pair's_order": {"agree": 3, "disagree": 0}}, "HISS against HSE06": {"on_each_member's_sign": {"agree": 3, "disagree": 0}, "on_each_pair's_order": {"agree": 3, "disagree": 0}, "mean_difference": -0.277, "mean_absolute_difference_as_percent_of_the_mean_size": 6.2, "mean_absolute_difference_in_changes_between_members_as_percent_of_their_mean_size": 6.9}, "r²SCAN against HSE06": {"on_each_member's_sign": {"agree": 3, "disagree": 0}, "on_each_pair's_order": {"agree": 3, "disagree": 0}, "mean_difference": -0.0133, "mean_absolute_difference_as_percent_of_the_mean_size": 1.0, "mean_absolute_difference_in_changes_between_members_as_percent_of_their_mean_size": 19.0}}}]}